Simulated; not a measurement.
{"formula": "Gd2O3", "space_group": "Ia-3", "property": "electric field gradients and quadrupole couplings", "method": {"name": "r²SCAN", "program": "dft", "known_error": "In our tests on 74 crystals, none a known magnet or with a U, 83 quadrupole couplings lay typically 10% from the measured ones, but small ones can be far off, and in four salts with nearly degenerate d orbitals Fe's Mössbauer splittings were mostly 1.6 to 3 times too large."}, "notes": ["The gradients are for atoms at rest. Vzz is the tensor's principal value of largest size. A coupling is the size of eQVzz/h, for the isotope's tabulated quadrupole moment Q (Stone, IAEA, INDC(NDS)-0833, 2021). A site's number counts its element's sites in the structure's order.", "Spin–orbit coupling is left out, which can move the gradients at and beside Gd. In our tests it moved some heavy elements' by next to nothing, and Bi's in Bi₂Se₃ by over half.", "The gradient at Gd1 and Gd2 is less sure than the known error says: in our tests on three metals, Gd's was 0.4 to 1.6 times the measured one.", "The gradients are those of the magnetic state, whose order, uneven filling of the orbitals or slight distortion can give a site a gradient or an asymmetry that the structure's symmetry forbids. Where it makes a site's atoms differ, the largest is given. An NQR line leaves out the hyperfine field of that order, which would split it.", "The remaining notes are on the crystal's structure and ground state.", "The gap in r²SCAN is typically 20 to 30% too narrow, by our tests.", "r²SCAN can choose the wrong magnetic order, or give one to a crystal that really has none."], "caution": "The crystal's structure or ground state is in some doubt; see the notes after the results.", "structure": {"cell": {"a": 10.801}, "sites": [["Gd", "8a", 0, 0, 0], ["Gd", "24d", 0.2814, 0, 0.25], ["O", "48e", 0.0993, 0.1408, 0.6293]], "relaxed_in": "r²SCAN", "starting_structure": "a measured one from the Crystallography Open Database"}, "values": {"sites": {"Gd1": {"Vzz_1e21_V_per_m2": 25.8, "asymmetry": 0.0, "isotope": "155Gd", "quadrupole_coupling_size_MHz": 793, "highest_NQR_line_MHz": 397}, "Gd2": {"Vzz_1e21_V_per_m2": -13.0, "asymmetry": 0.4, "isotope": "155Gd", "quadrupole_coupling_size_MHz": 399, "highest_NQR_line_MHz": 204}, "O": {"Vzz_1e21_V_per_m2": 1.22, "asymmetry": 0.66, "Vzz_axis": "at 76° to its shortest bond (to Gd)", "isotope": "17O", "quadrupole_coupling_size_MHz": 0.758, "highest_NQR_line_MHz": 0.212}}}, "ground_state": {"method": "r²SCAN", "program": "dft", "energy_above_hull_meV_per_atom": 0, "magnetic_order": "ferrimagnetic", "kind_of_order_is_decided_in_this_method": false}, "notes_on_the_results": {"notes": ["By Löwdin's projections, O's p orbital along the axis of Vzz holds 1.65 electrons, and the two across it 1.67 each on average. These counts move charge from anions to cations, so they compare only between sites with like neighbours, and to about 0.03 electron. So small an imbalance says little about the gradient.", "The remaining notes are on the crystal's structure and ground state.", "The magnetic order is undecided, since the lowest states are too close to rank with confidence. Its opposed Gd moments are equal, as in an antiferromagnet, and it counts as ferrimagnetic only because no symmetry relates their sites."]}, "run_times": {"this_property": ["r²SCAN single point with electric field gradients (40 atoms, 4×4×4 k-mesh, spin-polarised): 64 s on 16 vCPUs (AMD EPYC).", "r²SCAN single point (40 atoms, 4×4×4 k-mesh, spin-polarised): 1.7 min on 16 vCPUs (AMD EPYC).", "Together these used 45 vCPU-minutes."]}}